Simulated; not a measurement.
{"formula": "K3YbV2O8", "space_group": "P-3m1", "property": "band gap and magnetic moments under pressure", "method": {"name": "r²SCAN, from cells of slightly less and more volume with the shape and atoms relaxed, at 0 K", "program": "dft", "known_error": "In our tests of r²SCAN on nine mostly stiff crystals without moments, the gap's dE/d ln V was on average 1.0 eV from the measured one and its dE/dP 7 meV per GPa, though a soft crystal's error per GPa can be many times that, and those tests say nothing of a magnet's slopes."}, "notes": ["The values leave out spin–orbit coupling.", "The remaining notes are on the crystal's structure and ground state.", "r²SCAN binds trivalent Yb too weakly, by about 0.6 eV for each Yb atom beyond its usual error, and divalent YbCl₂ by 0.4, in our tests against measurement. It also puts Yb's filled 4f levels too high, which narrows the gap of a compound of divalent Yb or closes it.", "Beside the open 4f shell of trivalent Ce, Eu or Yb, the gap in r²SCAN usually opens at the 4f levels, and was 4 to 8 times too narrow in our tests on five oxides.", "r²SCAN can choose the wrong magnetic order, or give one to a crystal that really has none."], "caution": "Some of these results are doubtful; see the notes after them.", "structure": {"cell": {"a": 5.884, "c": 7.486}, "sites": [["K", "1a", 0, 0, 0], ["K", "2d", "1/3", "2/3", 0.3182], ["Yb", "1b", 0, 0, 0.5], ["V", "2d", "1/3", "2/3", 0.7575], ["O", "2d", "1/3", "2/3", 0.9772], ["O", "6i", 0.1741, 0.8259, 0.6755]], "relaxed_in": "r²SCAN", "starting_structure": "a calculated one from the Materials Project"}, "values": {"gap_slope_with_pressure_meV_per_GPa": null, "gap_slope_with_log_volume_eV": null, "least_direct_gap_slope_with_log_volume_eV": null, "log_moment_slope_with_log_volume": null, "hydrostatic_bulk_modulus_GPa": null}, "ground_state": {"method": "r²SCAN", "program": "dft", "energy_above_hull_meV_per_atom": 0, "band_gap_eV": 1.0, "magnetic_order": "ferromagnetic", "kind_of_order_is_decided_in_this_method": false}, "notes_on_the_results": {"notes": ["Under pressure the energy jumps in a strained cell, as it does where the electrons end in another state, so no slope is given.", "Its elastic constants didn't settle whether the structure is mechanically stable, and these results are for it with its symmetry kept.", "The remaining notes are on the crystal's structure and ground state.", "The magnetic order is undecided, since the runs disagree on how the lowest states rank.", "The magnetic order is in doubt, since the runs that ranked the orders may have filled the orbitals differently.", "An earlier run with moments ended about 22 meV per atom below the ground state that is given, in a state of the electrons that the final runs didn't find again. So the crystal's energy is probably too high by about that, and the differences between its magnetic orders are in doubt."]}, "run_times": {"this_property": ["r²SCAN relaxation in a fixed cell, 4 runs (14 atoms, 240 k-points, spin-polarised): from 84 s to 4.1 min (both of those: 5 steps) on 16 vCPUs (AMD EPYC), summing to 9.7 min."]}}